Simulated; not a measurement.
{"formula": "NiRuRh", "space_group": "Imm2", "property": "optical response and colour of a metal", "method": {"name": "r²SCAN", "program": "dft", "known_error": "In our tests on 21 metals, its reflectance near 633 nm missed the measured one by 4 percentage points in the median, but by 19 to 28 in copper, TiN and AuAl₂, and in an earlier test by 38 in VN."}, "notes": ["The spectrum is that of independent particles, without local fields or spin–orbit coupling. The free electrons' damping isn't calculated, but taken as 0.1 eV. The transitions between bands are smeared by 0.1 eV, and their lifetimes, which would smooth peaks and dips, are left out.", "A reflectance is a flat surface's at normal incidence, and the colour is that of its mirror reflection in daylight. They and ε are means over polarisations. The film is free-standing and has that mean ε, and the sunlight is AM1.5G. The sphere is far smaller than the wavelength, and a value for a range is a mean over photon energy.", "The lowest plasmon is taken as the first energy at which ε₁ rises through zero with an ε₂ under 2, or under 5 if that zero is sharp. The strongest peak of energy loss can lie far higher. Over 8 eV ε₁ often grazes zero, so the plasmon can be many eV wide, and another zero could have counted. Its energy hasn't been tested against measurement."], "values": {"unscreened_plasma_energy_of_free_electrons_eV": 5.72, "least_unscreened_plasma_energy_over_polarisations_eV": 5.14, "polarisation_of_plasmon_and_onset": "along a", "lowest_plasmon_eV": 9.26, "interband_onset_eV": null, "reflectance_percent": {"450 nm": 75, "550 nm": 78, "633 nm": 79, "650 nm": 79}, "permittivity_at_633_nm": {"ε1": -33, "ε2": 40}, "interband_ε2": {"0.5 eV": 197, "0.75 eV": 136, "1 eV": 107, "1.25 eV": 91, "1.5 eV": 72, "2 eV": 38, "3 eV": 18, "5 eV": 5.1}, "plasmonic_quality_−ε1/ε2_at_633_nm": 0.81, "colour_CIELAB": {"L*": 91, "a*": 0, "b*": 2, "C*": 2}, "sunlight_absorbed_by_an_opaque_piece_percent": 21, "daylight_through_a_10_nm_film_percent": 9, "width_of_hyperbolic_range_eV": 0.0, "absorption_of_a_small_sphere_in_water_um2_per_um3": {"400 to 700 nm": 6.6, "700 to 1350 nm": 1.5}, "mean_interband_ε2_from_800_to_2500_nm": 115}, "structure": {"cell": {"a": 2.662, "b": 3.648, "c": 7.789}, "sites": [["Ni", "2a", 0, 0, 0], ["Ru", "2a", 0, 0, 0.3393], ["Rh", "2a", 0, 0, 0.6689]], "relaxed_in": "r²SCAN", "starting_structure": "a calculated one from the Alexandria database"}, "ground_state": {"method": "r²SCAN", "program": "dft", "energy_above_hull_meV_per_atom": 64, "magnetic_order": "none"}, "notes_on_the_results": {"notes": ["The free electrons' plasma energy is 5.72 eV (6.4 along a, 5.6 along b and 5.1 along c). The plasmon is given for light polarised along a, where the crystal conducts best. With the transitions between bands, the lowest plasmon lies at 9.26 eV, where that polarisation's ε₁ rises through zero and ε₂, with the free electrons' part, is 1.8.", "For light polarised along a, the ε₂ of the transitions between bands is already over 1 at 0.3 eV, the lowest energy that is looked at, so no onset is given. A clear window, in which it stays under 1 just above the plasmon, is looked for only where the plasmon lies under 5 eV.", "The absorption of a small sphere of it in water has no strong, clear peak between 0.5 and 5 eV, but rises to 79 μm² per μm³ by 5 eV. The sphere's plasmon needs ε₁ near −3.5 and a small ε₂.", "From 0.39 eV to 0.53 eV, ε₁ is negative for one polarisation and positive for another. But to count as hyperbolic it has to be larger in size than ε₂ in both, and no such range is 0.05 eV wide. Within that stretch it comes nearest at 0.45 eV, where ε is −85 + 210i along a, −26 + 258i along b and 12 + 224i along c."]}, "run_times": {"this_property": ["r²SCAN single point with independent-particle optics (3 atoms, 1,536 k-points, 768-point k-mesh for the optics, 55 bands, k·p interpolation between the k-points): 76 s on 4 vCPUs (Intel Xeon)."]}}